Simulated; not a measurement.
{"formula": "VWCr", "space_group": "Cmcm", "property": "electric field gradients and quadrupole couplings", "method": {"name": "r²SCAN", "program": "dft", "known_error": "In our tests on 74 crystals, 83 quadrupole couplings of various elements lay typically 10% from the measured ones, and within 25% four times in five, though small ones can be far off."}, "notes": ["The gradients are for atoms at rest. Vzz is the tensor's principal value of largest size. A coupling is the size of eQVzz/h, for the isotope's tabulated quadrupole moment Q (Stone, IAEA, INDC(NDS)-0833, 2021).", "Spin–orbit coupling is left out, which can move the gradients at and beside W. In our tests it moved some heavy elements' by next to nothing, and Bi's in Bi₂Se₃ by over half.", "We haven't compared a gradient at W with measurement, so the known error doesn't cover it.", "The remaining notes are on the crystal's structure and ground state.", "r²SCAN puts the magnetic metals Cr, Fe and Co too low in energy beside many of their compounds, so one that has been made can seem unstable, most of all where that element is among its competing phases."], "caution": "Some of these results are doubtful; see the notes after them.", "structure": {"cell": {"a": 4.219, "b": 9.036, "c": 4.249}, "sites": [["V", "4c", 0, 0.0881, 0.25], ["W", "4c", 0, 0.4108, 0.25], ["Cr", "4c", 0, 0.7505, 0.25]], "relaxed_in": "r²SCAN", "starting_structure": "a calculated one from the Alexandria database"}, "values": {"sites": {"V": {"Vzz_1e21_V_per_m2": -0.48, "asymmetry": 0.42, "Vzz_axis": "along a", "isotope": "51V", "quadrupole_coupling_size_MHz": 0.607, "highest_NQR_line_MHz": 0.128}, "W": {"Vzz_1e21_V_per_m2": -3.33, "asymmetry": 0.45}, "Cr": {"Vzz_1e21_V_per_m2": -0.24, "asymmetry": 0.02, "isotope": "53Cr", "quadrupole_coupling_size_MHz": 0.856, "highest_NQR_line_MHz": 0.428}}}, "ground_state": {"method": "r²SCAN", "program": "dft", "energy_above_hull_meV_per_atom": 74, "magnetic_order": "none"}, "notes_on_the_results": {"notes": ["At V, a coarser mesh of k-points changes the gradient by 5%.", "By Löwdin's projections, V's d orbitals hold 3.90 electrons, and dxy + dx²−y² − (dxz + dyz)/2 − dz² is 0.00, with z along the axis of Vzz. These counts move charge from anions to cations, so they compare only between sites with like neighbours, and to about 0.03 electron. A positive imbalance makes Vzz more positive, but uneven p orbitals, which aren't counted, often outweigh it.", "At W and Cr, a coarser mesh of k-points may change the gradient by up to a quarter, or by 0.04 × 10²¹ V/m² where it is small."]}, "run_times": {"this_property": ["r²SCAN single point with electric field gradients (6 atoms, 4,800 k-points): 21 s on 16 vCPUs (Intel Xeon).", "r²SCAN single point with electric field gradients (6 atoms, 2,304 k-points): 44 s on 4 vCPUs (Intel Xeon).", "r²SCAN single point (6 atoms, 1,152 k-points): 33 s on 4 vCPUs (Intel Xeon).", "Together these used 11 vCPU-minutes."]}}